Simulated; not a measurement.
{"formula": "Sr6IrGa", "space_group": "Amm2", "property": "electric field gradients and quadrupole couplings", "method": {"name": "r²SCAN", "program": "our DFT code", "known_error": "In our tests on 74 crystals, 83 quadrupole couplings of various elements lay typically 10% from the measured ones, and within 25% four times in five, though small ones can be far off."}, "notes": ["The gradients are for atoms at rest. Vzz is the tensor's principal value of largest size. A coupling is the size of eQVzz/h, for the isotope's tabulated quadrupole moment Q (Stone, IAEA, INDC(NDS)-0833, 2021). A site's number counts its element's sites in the structure's order. The gradients are calculated with harder PAW data than usual, which can change the gradients at elements other than Ir by about a tenth.", "Spin–orbit coupling is left out, which can move the gradients at and beside Ir. In our tests it moved some heavy elements' by next to nothing, and Bi's in Bi₂Se₃ by over half.", "The gradient at Ir is less sure than the known error says. In our repeats of gradients over 0.3 × 10²¹ V/m² that passed our other checks, our DFT code's and VASP's sizes differed by over a quarter at 17 of 48 sites of Ni and 12 of 44 of Ir, against 4% of all others."], "caution": "Some of these results are doubtful; see the notes after them.", "structure": {"cell": {"a": 4.208, "b": 12.09, "c": 13.495}, "sites": [["Sr", "2a", 0, 0, 0], ["Sr", "2b", 0.5, 0, 0.2687], ["Sr", "4d", 0, 0.2111, 0.7962], ["Sr", "4e", 0.5, 0.1549, 0.5579], ["Ir", "2a", 0, 0, 0.6825], ["Ga", "2b", 0.5, 0, 0.7777]], "relaxed_in": "r²SCAN", "starting_structure": "a calculated one from the Alexandria database"}, "values": {"sites": {"Sr1": {"Vzz_1e21_V_per_m2": 0.69, "asymmetry": 0.59, "isotope": "87Sr", "quadrupole_coupling_size_MHz": 5.06, "highest_NQR_line_MHz": 0.819}, "Sr2": {"Vzz_1e21_V_per_m2": -1.18, "asymmetry": 0.56, "isotope": "87Sr", "quadrupole_coupling_size_MHz": 8.69, "highest_NQR_line_MHz": 1.41}, "Sr3": {"Vzz_1e21_V_per_m2": -5.8, "asymmetry": 0.72, "isotope": "87Sr", "quadrupole_coupling_size_MHz": 42.8, "highest_NQR_line_MHz": 6.82}, "Sr4": {"Vzz_1e21_V_per_m2": 5.21, "asymmetry": 0.68, "isotope": "87Sr", "quadrupole_coupling_size_MHz": 38.4, "highest_NQR_line_MHz": 6.15}, "Ga": {"Vzz_1e21_V_per_m2": 8.42, "asymmetry": 0.87, "isotope": "69Ga", "quadrupole_coupling_size_MHz": 34.8, "highest_NQR_line_MHz": 19.5}}}, "ground_state": {"method": "r²SCAN", "program": "our DFT code", "energy_above_hull_meV_per_atom": 82, "magnetic_order": "none"}, "notes_on_the_results": {"notes": ["By Löwdin's projections, Ir's d orbitals hold 8.26 electrons, and dxy + dx²−y² − (dxz + dyz)/2 − dz² is −0.08, with z along the axis of Vzz. These counts move charge from anions to cations, so they compare only between sites with like neighbours, and to about 0.03 electron. A positive imbalance makes Vzz more positive, but uneven p orbitals, which aren't counted, often outweigh it.", "At Sr1, Sr2, Sr3, Sr4 and Ga, a coarser mesh of k-points may change the gradient by up to a quarter, or by 0.04 × 10²¹ V/m² where it is small.", "Where the asymmetry is near 1, Vzz's sign and axis say little."]}, "run_times": {"this_property": ["Our DFT code, r²SCAN single point with electric field gradients, 2 runs (8 atoms, 800 eV cutoff): 76 s (576 k-points) and 2.3 min (1,176 k-points) on 16 vCPUs (AMD EPYC).", "Our DFT code, r²SCAN single point (8 atoms, 256 k-points): 36 s on 4 vCPUs (AMD EPYC).", "Together these used 60 vCPU-minutes."]}}